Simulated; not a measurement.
{"formula": "La2Ni3Si5", "space_group": "Ibam", "property": "plasma frequency and Fermi velocity", "method": {"name": "r²SCAN", "program": "The DFT code and BoltzTraP2 26.3.1", "known_error": "In our tests on 28 metals, its plasma frequencies missed the measured ones by 13% in the median and were mostly too high, most of all in the magnets Fe and FeSn, at 1.7 and 2.6 times the measured."}, "notes": ["BoltzTraP2 interpolated the bands from 1976 irreducible k-points. The sums over the Fermi surface are at 300 K, without spin–orbit coupling. The plasma frequency is Drude's, unscreened. All electrons are taken to have one mean free path λ, which isn't calculated. Correlations that make electrons heavier are left out."], "structure": {"cell": {"a": 9.748, "b": 11.497, "c": 5.807}, "sites": [["La", "8j", 0.2416, 0.3714, 0], ["Ni", "4a", 0, 0, 0.25], ["Ni", "8j", 0.1127, 0.6309, 0], ["Si", "4b", 0.5, 0, 0.25], ["Si", "8g", 0, 0.2431, 0.25], ["Si", "8j", 0.1399, 0.1116, 0]], "relaxed_in": "r²SCAN", "starting_structure": "a calculated one from the Alexandria database"}, "values": {"plasma_frequency_eV": 3.19, "rms_fermi_velocity_1e5_m_per_s": 4.58, "resistivity_times_mean_free_path_1e-16_ohm_m2": 24.0, "lowest_plasma_frequency_eV": 2.4, "highest_plasma_frequency_eV": 3.63, "resistivity_times_mean_free_path_along_best_axis_1e-16_ohm_m2": 19.1, "resistivity_times_mean_free_path_along_worst_axis_1e-16_ohm_m2": 38.8}, "ground_state": {"method": "r²SCAN", "program": "dft", "energy_above_hull_meV_per_atom": 0, "magnetic_order": "none"}, "notes_on_the_results": {"notes": ["The plasma frequency is 3.63 eV along c, 3.40 along b and 2.40 along a, with a root mean square of 3.19. On their own k-mesh, these sums have 0.30 states per eV and atom at the Fermi level.", "The resistivity times λ is 19.1 × 10⁻¹⁶ Ω m² along c, 21.2 along b and 38.8 along a, with a harmonic mean of 24.0."]}, "run_times": {"this_property": ["r²SCAN single point with band energies, 11 runs (20 atoms, 144 k-points): from 12 s (bands at 51 k-points) to 82 s (bands at 832 k-points) on 16 vCPUs (AMD EPYC), summing to 10 min.", "BoltzTraP2, band interpolation and Boltzmann transport, 5 runs (20 atoms): from 2 s (7 bands, 51 irreducible k-points) to 18 s (7 bands, 1,976 irreducible k-points) on 4 vCPUs (Intel Xeon), summing to 30 s.", "Together these used 2.8 vCPU-hours."]}}